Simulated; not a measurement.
{"formula": "ZrAuAl", "space_group": "P-62m", "property": "orbital make-up of the electronic states", "method": {"name": "r²SCAN, with Löwdin's projections of the states", "program": "our DFT code", "known_error": "In our tests on 61 crystals, our DFT code and VASP agreed within 0.05 eV on a centre and 1 point on a share nine times in ten, but another choice of orbitals often changes a share by 10 to 60% of itself, and typically moves a centre by 0.1 eV, or by 0.3 for an early metal's d and 0.7 for a metal's p."}, "notes": ["Our DFT code projects the states on free atoms' orbitals, made orthogonal by Löwdin's method, and our own script averages over energy, so counts and shares are approximate.", "A shell's centre is the mean energy of the middle 80% of its filled states, over all its element's atoms, and its marks are the means around their 10% and 90% points. Its count includes its share of the bonds, so a formally empty shell has one too.", "Energies are from the Fermi level, and states are counted down to −12 eV, or −17 for Zr 4d and Al 3p. A shell may have gaps between its marks, so its centre is a mean and needn't be a level. Weight in a distant band can pull a mark far out, and the centre too.", "Densities of states are of both spins, and are converged to about 5%, except beside narrow peaks and in dips. Those at the Fermi level are averaged over about 0.1 eV, so beside a steep edge they take in its tail.", "The rest of the states lies in shells that aren't named, such as most elements' outer s, or in no orbital, as between the atoms. Most metals' empty p shells aren't projected on, so their neighbours' counts and shares take in part of that weight.", "These states are calculated without spin–orbit coupling, which would split Au 5d."], "values": {"filled_shells": {"Zr 4d": {"electrons_per_atom": 3.0, "centre_eV": -2.56, "lower_mark_eV": -6.5, "upper_mark_eV": -0.6}, "Au 5d": {"electrons_per_atom": 9.4, "centre_eV": -6.16, "lower_mark_eV": -7.1, "upper_mark_eV": -5.0}, "Al 3p": {"electrons_per_atom": 2.6, "centre_eV": -3.65, "lower_mark_eV": -7.5, "upper_mark_eV": -1.0}}, "states_at_the_fermi_level_per_eV_per_atom": 0.28, "mean_states_per_eV_per_atom_in_ranges_from_the_fermi_level": {"−1.5 to 0 eV": 0.49, "−0.3 to 0 eV": 0.18, "0 to 0.3 eV": 0.72, "0 to 1.5 eV": 0.71}, "shares_at_the_fermi_level_percent": {"Zr 4d": 69, "Al 3p": 13, "Au 5d": 11, "the rest": 7}, "states_at_the_fermi_level_per_eV_per_atom_of_its_element": {"Zr 4d": 0.57, "Au 5d": 0.09, "Al 3p": 0.1}}, "structure": {"cell": {"a": 6.834, "c": 4.129}, "sites": [["Zr", "3f", 0.4169, 0, 0], ["Au", "1a", 0, 0, 0], ["Au", "2d", "1/3", "2/3", 0.5], ["Al", "3g", 0.7504, 0, 0.5]], "relaxed_in": "r²SCAN", "starting_structure": "a calculated one from the Open Quantum Materials Database"}, "ground_state": {"method": "r²SCAN", "program": "our DFT code", "energy_above_hull_meV_per_atom": 0, "magnetic_order": "none"}, "notes_on_the_results": {"notes": ["Within 1.5 eV of the Fermi level the density of states, per eV and atom and averaged over about 0.1 eV, is highest (1.22) at +0.35 eV. It stays above half of that from +0.12 to +0.62 eV. Within 1.5 eV of the Fermi level it is lowest (0.17) at −0.10 eV."]}, "run_times": {"this_property": ["Our DFT code, r²SCAN single point with density of states (9 atoms, 324 k-points, 1,936-point k-mesh for the density of states): 90 s on 4 vCPUs (Intel Xeon)."]}}